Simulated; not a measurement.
{"material": "amorphous SiO₂/largely crystalline HfO₂ with an oxide layer of 75% Zr and 25% Nb", "family": "dipole layers between amorphous silica and largely crystalline hafnia", "design": {"dopant": "Nb", "codopant": "Zr", "share": 75}, "added_cations_1e14_per_cm2": {"Nb": 1.81, "Zr": 5.44}, "method": "Learned potentials made this structure. NEP89 quenched the two films, and PET-MAD relaxed them, and then, with every mass set to 25 u, melted the middle of the stack at 5000 K, held it at 3200 K for 4.5 ps, cooled it to 1400 K in 9 ps and then to 100 K, and relaxed it. r²SCAN at 500 eV (PAW, Γ point, dipole correction) then relaxed it for up to 12 steps, towards 0.12 eV/Å. Atoms tagged 0 stayed where the potentials put them, and those tagged 2 moved as one body. The undoped stacks' and crystalline oxides' values were calculated beforehand in the DFT code, with the same PAW files. A threshold shift is the vacuum step of a blank, which is the same stack with a layer of HfO₂, less this stack's.", "check_against_measurements": "This method missed its check: for six elements, differences between mean shifts were 0.32 V off, where 0.25 was allowed and predicting no change gives 0.44. That supports a large change's direction, and not its size. The other quantities are unchecked. No measured shift was compared for Nb. No measured shift was compared for Zr.", "limits": "There is no silicon channel, gate metal or fixed charge, and the layer was put at the interface by hand. The potentials have no explicit long-range electrostatics. PET-MAD's energies favour large dipoles more than r²SCAN's do, so it probably exaggerates differences between layers. The slab's free faces can set its gap. The melt's height is fixed by an assumed volume for each oxide, which the added thickness mostly repeats.", "note": "This is one small glass. Its step scatters from glass to glass by 0.6 to 1.2 V, depending on the layer, so only the mean of many is a prediction. A state's shares are as the DFT code divides it among the atoms, and another division would give other shares.", "zero_of_the_shifts": "The blank only adds HfO₂ to HfO₂, which should shift nothing, yet its vacuum step lies 0.26 ± 0.05 V from that of the stack with no layer, for an unknown cause. So the zero of these shifts is unsure by about that much, and those from the blank were mostly more negative than the measured ones. This layer's mean shift is negative from the blank and positive from the stack with no layer, so the calculation doesn't show which way it moves a threshold.", "threshold_shift_of_all_cells_V": {"mean": -0.087, "standard_error": 0.065, "cells": 128, "mean_from_the_stack_with_no_layer": 0.178}, "r2SCAN": {"vacuum_step_hafnia_less_silica_eV": -0.646, "slab_gap_eV": 3.54, "highest_filled_state_shares": {"Si": 0.0, "O": 0.95, "Hf": 0.05, "Zr": 0.0, "Nb": 0.0}, "lowest_empty_state_shares": {"Si": 0.01, "O": 0.32, "Hf": 0.03, "Zr": 0.08, "Nb": 0.55}, "threshold_shift_V": -1.375, "largest_force_left_eV_per_angstrom": 0.102, "dopants": {"Nb": {"effective_coordination_number": 4.63, "oxygen_bond_angstrom": 1.923, "share_of_its_oxygens_on_Si": 0.3, "share_of_its_oxygens_on_Hf": 0.5}, "Zr": {"effective_coordination_number": 5.33, "oxygen_bond_angstrom": 2.084, "share_of_its_oxygens_on_Si": 0.31, "share_of_its_oxygens_on_Hf": 0.54}}, "Si_O_Si_bridges": 43, "oxygens_on_one_Si": 10, "O_O_bonds": 0}, "structure_from_the_learned_potentials": {"cell_angstrom": [10.5, 10.5, 29.0], "elements": "Si O O Si O O Si O O O O O O O O O O O Si Si O Si O O O O Si Si O O Si O O Si Si O Si O Si Si O O O O Si Si O O O O O O O Si Si O O O Si Si Si O O Si O O O Si O O O Si O Hf Hf O Hf O O O Hf O O Hf O O O O O O Hf Hf Hf O O O O Hf O Hf Hf O O Hf Hf O O Hf O Hf Hf O Hf O Hf O Hf O O O O O Hf O O Hf O O O Hf O O O O O O O O O O O Hf O Hf O O Zr O Zr O O O O O Zr O O O Zr O Zr O Zr Nb O O Nb O O", "tags": "1101100101110010011011110110010001000101000001111001001000110110100010101112221221122122211212112222111212211222211211112211221211212112212211121111111111111111111111111", "positions_angstrom": [[2.645, 9.579, 10.977], [3.611, 6.566, 9.879], [6.627, 9.704, 5.397], [7.894, 8.173, 13.802], [9.871, 5.764, 11.121], [6.718, 4.893, 7.591], [4.509, 2.993, 8.304], [5.876, 2.947, 9.177], [7.6, 8.615, 7.688], [7.232, 4.307, 17.038], [8.518, 4.054, 12.575], [6.521, 9.447, 10.037], [5.556, 5.339, 5.253], [1.045, 4.351, 5.914], [3.857, 9.768, 9.876], [8.348, 3.036, 8.254], [1.243, 9.675, 5.528], [7.681, 4.599, 10.168], [3.83, 6.973, 11.461], [0.204, 8.68, 6.304], [5.234, 7.83, 11.693], [6.026, 9.242, 11.574], [2.158, 5.67, 17.652], [1.236, 9.672, 10.213], [4.457, 6.346, 7.373], [7.405, 9.105, 12.507], [8.291, 4.278, 14.167], [7.862, 9.688, 6.473], [9.864, 2.401, 6.217], [3.719, 5.742, 12.529], [4.021, 10.445, 8.413], [7.293, 3.114, 5.806], [2.915, 6.08, 5.28], [0.506, 2.399, 9.614], [3.371, 5.82, 8.436], [4.822, 3.277, 6.724], [7.117, 3.914, 8.834], [7.158, 5.386, 14.533], [1.555, 5.878, 6.17], [9.011, 4.377, 11.092], [3.652, 4.265, 8.853], [3.831, 10.454, 5.293], [1.917, 5.953, 7.751], [3.85, 1.557, 8.503], [6.113, 4.17, 6.252], [1.838, 1.596, 12.157], [8.148, 7.418, 10.182], [10.025, 8.481, 11.781], [5.445, 0.122, 12.202], [1.891, 1.73, 6.146], [5.171, 9.845, 7.432], [1.732, 2.168, 10.632], [8.015, 0.734, 6.962], [0.844, 2.901, 6.65], [9.148, 7.168, 11.481], [9.223, 9.119, 5.796], [2.683, 10.059, 7.578], [0.941, 3.118, 8.264], [0.076, 9.933, 9.15], [7.804, 8.754, 9.322], [2.395, 0.167, 6.091], [2.724, 8.146, 11.707], [4.535, 7.271, 16.214], [8.362, 2.306, 6.783], [0.022, 1.014, 8.932], [4.749, 7.971, 5.374], [0.517, 7.113, 5.912], [4.431, 6.442, 5.759], [9.054, 9.745, 9.711], [0.293, 8.938, 7.911], [9.904, 3.188, 10.482], [5.069, 9.499, 5.832], [7.584, 2.856, 14.606], [5.908, 1.989, 19.572], [8.66, 0.199, 18.546], [3.522, 8.981, 21.927], [4.639, 7.233, 22.216], [6.004, 0.23, 23.688], [5.229, 3.036, 13.005], [3.52, 5.486, 21.928], [4.637, 0.232, 22.213], [9.932, 1.952, 18.268], [0.379, 1.036, 12.626], [7.302, 8.975, 23.317], [3.522, 1.984, 21.926], [10.165, 3.781, 20.091], [8.772, 5.479, 21.928], [6.048, 1.976, 21.73], [8.447, 0.226, 23.739], [2.001, 8.609, 17.573], [8.761, 7.217, 18.23], [2.054, 8.98, 23.321], [1.007, 5.43, 19.522], [3.198, 3.734, 23.74], [4.238, 10.13, 15.986], [4.754, 5.353, 18.03], [8.446, 3.724, 23.738], [4.636, 3.734, 22.214], [8.451, 7.228, 23.745], [7.299, 1.975, 23.314], [2.632, 0.107, 17.112], [7.285, 3.481, 19.888], [2.165, 3.744, 19.322], [2.051, 1.982, 23.316], [6.36, 2.558, 16.302], [0.755, 3.732, 23.69], [8.773, 8.975, 21.927], [0.931, 8.934, 19.49], [9.166, 9.149, 14.319], [9.891, 7.227, 22.219], [9.887, 3.727, 22.214], [0.802, 8.971, 21.737], [7.302, 5.476, 23.317], [2.203, 2.084, 17.449], [6.052, 9.192, 19.69], [3.203, 7.234, 23.747], [1.053, 2.011, 19.439], [9.707, 4.541, 14.912], [7.997, 1.176, 12.392], [4.805, 0.296, 20.115], [6.05, 8.974, 21.733], [6.01, 7.228, 23.69], [3.265, 3.819, 17.343], [4.825, 3.696, 20.156], [6.005, 3.73, 23.688], [2.051, 5.482, 23.32], [2.007, 0.185, 19.159], [0.798, 1.976, 21.732], [7.51, 1.92, 17.843], [8.698, 3.698, 18.513], [6.049, 5.477, 21.732], [10.191, 5.111, 17.903], [0.799, 5.476, 21.734], [5.109, 7.184, 19.99], [6.066, 0.97, 14.931], [3.197, 0.233, 23.738], [8.771, 1.975, 21.924], [9.6, 7.077, 16.387], [0.76, 7.227, 23.695], [0.756, 0.232, 23.689], [10.108, 0.102, 20.082], [6.056, 5.258, 19.674], [1.249, 10.435, 15.771], [9.887, 0.226, 22.215], [7.264, 0.451, 19.913], [6.669, 8.12, 14.827], [0.598, 5.509, 15.975], [1.319, 7.153, 15.136], [3.64, 4.137, 13.796], [7.954, 5.677, 19.188], [4.851, 4.001, 15.636], [2.456, 2.74, 13.094], [8.418, 6.893, 12.949], [2.756, 0.26, 12.068], [3.61, 7.171, 18.222], [4.707, 8.952, 18.164], [2.231, 7.222, 19.757], [6.882, 7.248, 17.325], [0.343, 8.661, 15.896], [10.182, 7.2, 19.869], [6.091, 5.848, 16.131], [7.933, 8.704, 19.274], [9.416, 10.27, 12.506], [5.667, 8.995, 16.358], [7.011, 9.968, 17.188], [2.338, 4.315, 15.47], [6.326, 1.554, 13.211], [10.017, 9.174, 17.87], [4.886, 2.41, 17.752]]}, "structure_after_r2SCAN": {"cell_angstrom": [10.5, 10.5, 29.0], "elements": "Si O O Si O O Si O O O O O O O O O O O Si Si O Si O O O O Si Si O O Si O O Si Si O Si O Si Si O O O O Si Si O O O O O O O Si Si O O O Si Si Si O O Si O O O Si O O O Si O Hf Hf O Hf O O O Hf O O Hf O O O O O O Hf Hf Hf O O O O Hf O Hf Hf O O Hf Hf O O Hf O Hf Hf O Hf O Hf O Hf O O O O O Hf O O Hf O O O Hf O O O O O O O O O O O Hf O Hf O O Zr O Zr O O O O O Zr O O O Zr O Zr O Zr Nb O O Nb O O", "tags": "1101100101110010011011110110010001000101000001111001001000110110100010101112221221122122211212112222111212211222211211112211221211212112212211121111111111111111111111111", "positions_angstrom": [[2.611, 9.532, 10.97], [3.534, 6.571, 9.854], [6.627, 9.704, 5.397], [7.758, 8.005, 13.691], [9.896, 5.648, 11.127], [6.718, 4.893, 7.591], [4.509, 2.993, 8.304], [5.878, 2.945, 9.172], [7.6, 8.615, 7.688], [6.935, 4.032, 16.817], [8.412, 3.871, 12.463], [6.465, 9.278, 9.966], [5.556, 5.339, 5.253], [1.045, 4.351, 5.914], [3.813, 9.738, 9.859], [8.348, 3.036, 8.254], [1.243, 9.675, 5.528], [7.689, 4.622, 10.138], [3.741, 6.891, 11.444], [0.204, 8.68, 6.304], [5.192, 7.644, 11.643], [5.938, 9.064, 11.484], [1.855, 5.399, 17.45], [1.195, 9.631, 10.21], [4.457, 6.346, 7.373], [7.317, 8.942, 12.39], [8.067, 4.039, 14.03], [7.862, 9.688, 6.473], [9.864, 2.401, 6.217], [3.579, 5.632, 12.452], [4.021, 10.445, 8.413], [7.293, 3.114, 5.806], [2.915, 6.08, 5.28], [0.473, 2.338, 9.563], [3.371, 5.82, 8.436], [4.822, 3.277, 6.724], [7.117, 3.914, 8.834], [6.94, 5.167, 14.323], [1.555, 5.878, 6.17], [8.996, 4.291, 11.053], [3.652, 4.265, 8.853], [3.831, 10.454, 5.293], [1.917, 5.953, 7.751], [3.85, 1.557, 8.503], [6.113, 4.17, 6.252], [1.686, 1.48, 12.082], [8.218, 7.327, 10.098], [10.003, 8.37, 11.768], [5.291, -0.09, 12.074], [1.891, 1.73, 6.146], [5.171, 9.845, 7.432], [1.698, 2.037, 10.551], [8.015, 0.734, 6.962], [0.844, 2.901, 6.65], [9.153, 7.054, 11.442], [9.223, 9.119, 5.796], [2.683, 10.059, 7.578], [0.941, 3.118, 8.264], [0.044, 9.91, 9.155], [7.809, 8.681, 9.31], [2.395, 0.167, 6.091], [2.696, 8.107, 11.712], [4.26, 6.986, 15.939], [8.362, 2.306, 6.783], [-0.024, 0.973, 8.85], [4.749, 7.971, 5.374], [0.517, 7.113, 5.912], [4.431, 6.442, 5.759], [9.021, 9.716, 9.742], [0.293, 8.938, 7.911], [9.873, 3.098, 10.444], [5.069, 9.499, 5.832], [7.322, 2.622, 14.399], [5.627, 1.675, 19.3], [8.366, -0.101, 18.281], [3.215, 8.668, 21.632], [4.332, 6.919, 21.92], [5.697, -0.084, 23.393], [4.984, 2.829, 12.775], [3.213, 5.173, 21.632], [4.33, -0.082, 21.918], [9.64, 1.652, 17.98], [0.208, 0.929, 12.464], [6.996, 8.662, 23.021], [3.215, 1.67, 21.63], [9.872, 3.467, 19.809], [8.465, 5.165, 21.632], [5.741, 1.662, 21.434], [8.14, -0.088, 23.443], [1.719, 8.311, 17.322], [8.476, 6.922, 17.97], [1.747, 8.666, 23.025], [0.701, 5.147, 19.275], [2.891, 3.42, 23.444], [3.947, 9.853, 15.658], [4.455, 5.064, 17.758], [8.14, 3.411, 23.442], [4.33, 3.421, 21.918], [8.145, 6.914, 23.449], [6.992, 1.661, 23.019], [2.409, -0.195, 16.9], [6.991, 3.187, 19.617], [1.859, 3.449, 19.065], [1.744, 1.668, 23.02], [6.068, 2.282, 16.079], [0.448, 3.419, 23.394], [8.466, 8.662, 21.632], [0.639, 8.643, 19.233], [8.976, 9.014, 14.233], [9.584, 6.914, 21.924], [9.58, 3.413, 21.919], [0.495, 8.657, 21.441], [6.995, 5.163, 23.021], [1.922, 1.767, 17.233], [5.768, 8.882, 19.388], [2.896, 6.921, 23.451], [0.742, 1.696, 19.17], [9.457, 4.207, 14.824], [7.808, 1.011, 12.212], [4.518, -0.015, 19.805], [5.743, 8.66, 21.437], [5.703, 6.914, 23.394], [2.963, 3.513, 17.178], [4.526, 3.385, 19.845], [5.698, 3.417, 23.392], [1.744, 5.169, 23.024], [1.72, -0.126, 18.93], [0.491, 1.662, 21.436], [7.219, 1.626, 17.585], [8.412, 3.406, 18.252], [5.742, 5.164, 21.436], [9.889, 4.848, 17.668], [0.493, 5.162, 21.438], [4.807, 6.887, 19.691], [5.824, 0.727, 14.712], [2.89, -0.08, 23.443], [8.464, 1.661, 21.628], [9.346, 6.807, 16.13], [0.453, 6.913, 23.399], [0.449, -0.082, 23.394], [9.818, -0.184, 19.799], [5.773, 4.953, 19.391], [1.034, 10.167, 15.558], [9.58, -0.087, 21.919], [6.98, 0.14, 19.652], [6.469, 7.898, 14.623], [0.36, 5.246, 15.776], [1.069, 6.868, 14.887], [3.46, 3.977, 13.656], [7.671, 5.387, 18.944], [4.638, 3.751, 15.396], [2.187, 2.656, 13.027], [8.35, 6.748, 12.857], [2.659, 0.192, 12.083], [3.312, 6.878, 17.98], [4.362, 8.685, 17.878], [1.942, 6.942, 19.518], [6.579, 6.967, 17.113], [0.129, 8.393, 15.676], [9.888, 6.901, 19.597], [5.821, 5.577, 15.905], [7.668, 8.414, 19.02], [9.258, 10.155, 12.399], [5.347, 8.722, 16.086], [6.656, 9.681, 16.985], [2.121, 4.06, 15.331], [6.127, 1.39, 13.028], [9.732, 8.891, 17.609], [4.577, 2.081, 17.478]]}, "run_times": ["melt and quench of 2 cells with the learned potential PET-MAD, 64 runs (169 atoms): 2,537 to 5,374 s each on 4 vCPUs (AMD EPYC, Intel Xeon).", "r²SCAN relaxation, 128 runs (169 atoms): 93 to 1,081 s each on 16 vCPUs (AMD EPYC, Intel Xeon).", "HSE06 single point, 4 runs (169 atoms): 486 to 819 s each on 16 vCPUs (AMD EPYC, Intel Xeon)."]}